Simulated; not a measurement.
{"material": "amorphous Al₀.₆Er₀.₄O₁.₅ on Si", "family": "amorphous insulators on silicon, germanium and other cubic channels", "design": {"channel": "Si", "host": "Al", "guest": "Er", "share": 0.4, "nitrogen": 0}, "what": "one periodic stack of amorphous Al₀.₆Er₀.₄O₁.₅ and Si(001), with two interfaces", "formula": "Al30Er20O91Si88", "method": "A stack is periodic, with two abrupt interfaces on Si(001), and has no native oxide, interlayer, hydrogen or fixed charge. The insulator has just enough extra anions to take the electrons of the faces' cut bonds. The insulator was melted and quenched between the faces by the learned potential PET-MAD, with every mass set to 25 u, under restraints that keep the channel whole, its back bonds free of anions, the anions apart and the film unpolarised. Then r²SCAN relaxed it for up to about eight steps at one k-point, with the channel's inner planes held, and lined up the two sides by the potentials at their atoms. The insulator's edges are medians over 6 cells of the glass alone, which PET-MAD quenched and r²SCAN relaxed. They are from PBE0 with 1/ε∞ of exact exchange, in one snapshot of PET-MAD's zero-point and 300 K vibrations. The channel's edges are HSE06's at r²SCAN's lattice, with the valence edge raised as spin–orbit coupling raises r²SCAN's. The code is our DFT code, but for the channel's lattice and spin–orbit shift and the glass's ε∞, which are VASP's.", "check_against_measurements": {"summary": "This method failed its check, against internal photoemission from one group on 12 channels and photoemission from seven groups on silicon. Between channels, a change in the insulator's conduction edge over the channel's valence edge was 0.68 eV off (root mean square), where 0.5 was allowed and predicting no change gives 0.70. A change of insulator was 0.69 eV off for electrons, against 0.64, and 0.87 for holes, against 0.92. Without silica, both were about twice as far off as predicting no change. Against internal photoemission, the conduction edges of insulators other than silica lay 0.5 eV too low on silicon, on average, and 0.5 eV too high on germanium. Barriers for holes were 0.7 eV too high on average, and Al₂O₃'s and HfO₂'s on silicon 0.9 to 2.3 eV too high. Nine of the alloy channels weren't compared, SiGe among them. The channel's gap, which the barrier for electrons subtracts, is unchecked, as are the density, the permittivity and the bonds.", "properties": {}}, "known_limit": "Where our DFT code holds a lanthanide's 4f shell in the core, it uses pslibrary's PAW files with an added f projector. That projector was set by agreement with VASP, so a repeat in VASP isn't wholly independent.", "caveats": ["The potential feels no long-range field, and it sets where the ions near the interface end up, and so the interface's dipole. Melting eight pairs again in r²SCAN moved their mean barriers by up to 0.7 eV, and the standard errors leave that out.", "A stack has a gap if r²SCAN gives it over 0.3 eV at its one k-point. The others are averaged in, and the mean is unsound if they are the majority.", "The learned potential treated Er as Y. DFT has Er with its 4f shell in the core, so the edges leave out any 4f levels.", "By our own rule, a cell is partly crystallised if its cations' strongest Bragg peak is over half a perfect crystal's. Glassy ones have 0.15 to 0.4 of it, and some lie between.", "The hybrid's gaps of these glasses can miss those of real films by about 2 eV either way. Silica's is 9.9 eV against a measured 8.9 (Afanas'ev and Stesmans, 2000)."], "why_null": "On silicon, melts by this potential put the conduction edges of Al₂O₃, AlN and ZrO₂ 0.9 to 1.7 eV below those from internal photoemission, so such melts' barriers are left null where the cations are mostly Al or mostly Zr.", "against_photoemission": "This very pair wasn't compared. In the check's Al₂O₃ on Si, the insulator's conduction edge over the channel's valence edge is 1.37 eV below the median of 4 series of measurements (whose values span 0.6 eV), and the barrier for holes is 1.87 eV above the median of 6 series of measurements (whose values span 1.0 eV). This design may miss by another amount.", "this_stack": {"electron_barrier_ev": null, "hole_barrier_ev": null, "r2scan_gap_at_one_k_point_ev": 0.218}, "mean_of_all_stacks": {"electron_barrier_ev": null, "hole_barrier_ev": null, "percent_with_a_gap": 90.0}, "partly_crystallised": false, "strongest_bragg_peak_of_the_cations": 0.234, "mean_atom_of_the_channel_faces": {"bonds_to_insulator_anions": 1.875, "bonds_to_insulator_cations": 0.0, "bonds_along_the_face": 0.125, "share_with_under_four_bonds": 0.0}, "largest_force_left_ev_angstrom": 0.118, "quench_ps": 13.8, "structure_from_learned_potential": {"lattice_angstrom": [[10.88, 0.0, 0.0], [0.0, 10.88, 0.0], [0.0, 0.0, 31.707]], "sites_fractional": [["Si", 0.9732, 0.9779, 0.4285], ["Si", 0.3057, 0.3175, 0.4347], ["Si", 0.9918, 0.4918, 0.4234], ["Si", 0.2707, 0.7949, 0.4296], ["Si", 0.4796, 0.0029, 0.4245], ["Si", 0.7903, 0.2763, 0.43], ["Si", 0.4832, 0.4684, 0.4321], ["Si", 0.7596, 0.7749, 0.4222], ["Si", 0.1405, 0.3801, 0.3867], ["Si", 0.3669, 0.1459, 0.3868], ["Si", 0.124, 0.8831, 0.3845], ["Si", 0.3795, 0.6297, 0.3925], ["Si", 0.6302, 0.3727, 0.3881], ["Si", 0.8836, 0.1312, 0.3854], ["Si", 0.6222, 0.8902, 0.3825], ["Si", 0.8743, 0.6299, 0.383], ["Si", 0.0117, 0.254, 0.3436], ["Si", 0.2506, 0.0099, 0.3433], ["Si", 0.0038, 0.7521, 0.3422], ["Si", 0.2575, 0.5098, 0.3444], ["Si", 0.5041, 0.2526, 0.3435], ["Si", 0.7549, 0.0087, 0.3422], ["Si", 0.5004, 0.7508, 0.3444], ["Si", 0.7485, 0.5003, 0.343], ["Si", 0.125, 0.125, 0.3002], ["Si", 0.375, 0.375, 0.3002], ["Si", 0.125, 0.625, 0.3002], ["Si", 0.375, 0.875, 0.3002], ["Si", 0.625, 0.125, 0.3002], ["Si", 0.875, 0.375, 0.3002], ["Si", 0.625, 0.625, 0.3002], ["Si", 0.875, 0.875, 0.3002], ["Si", 0.0, 0.0, 0.2573], ["Si", 0.25, 0.25, 0.2573], ["Si", 0.0, 0.5, 0.2573], ["Si", 0.25, 0.75, 0.2573], ["Si", 0.5, 0.0, 0.2573], ["Si", 0.75, 0.25, 0.2573], ["Si", 0.5, 0.5, 0.2573], ["Si", 0.75, 0.75, 0.2573], ["Si", 0.125, 0.375, 0.2145], ["Si", 0.375, 0.125, 0.2145], ["Si", 0.125, 0.875, 0.2145], ["Si", 0.375, 0.625, 0.2145], ["Si", 0.625, 0.375, 0.2145], ["Si", 0.875, 0.125, 0.2145], ["Si", 0.625, 0.875, 0.2145], ["Si", 0.875, 0.625, 0.2145], ["Si", 0.0, 0.25, 0.1716], ["Si", 0.25, 0.0, 0.1716], ["Si", 0.0, 0.75, 0.1716], ["Si", 0.25, 0.5, 0.1716], ["Si", 0.5, 0.25, 0.1716], ["Si", 0.75, 0.0, 0.1716], ["Si", 0.5, 0.75, 0.1716], ["Si", 0.75, 0.5, 0.1716], ["Si", 0.125, 0.125, 0.1287], ["Si", 0.375, 0.375, 0.1287], ["Si", 0.125, 0.625, 0.1287], ["Si", 0.375, 0.875, 0.1287], ["Si", 0.625, 0.125, 0.1287], ["Si", 0.875, 0.375, 0.1287], ["Si", 0.625, 0.625, 0.1287], ["Si", 0.875, 0.875, 0.1287], ["Si", 0.0011, 0.9985, 0.0833], ["Si", 0.2481, 0.2501, 0.0835], ["Si", 0.9971, 0.4998, 0.084], ["Si", 0.2515, 0.7467, 0.087], ["Si", 0.501, 0.0006, 0.0858], ["Si", 0.7581, 0.2422, 0.0854], ["Si", 0.5031, 0.4974, 0.0845], ["Si", 0.7526, 0.7469, 0.0825], ["Si", 0.1185, 0.3729, 0.0399], ["Si", 0.3748, 0.1216, 0.0413], ["Si", 0.1261, 0.8648, 0.0429], ["Si", 0.3717, 0.6212, 0.0431], ["Si", 0.635, 0.3679, 0.0437], ["Si", 0.8784, 0.1202, 0.037], ["Si", 0.6259, 0.878, 0.0417], ["Si", 0.876, 0.619, 0.0362], ["Si", 0.9807, 0.2674, 0.992], ["Si", 0.2673, 0.9725, 0.0006], ["Si", 0.0298, 0.7231, 0.995], ["Si", 0.233, 0.5108, 0.9986], ["Si", 0.5287, 0.2245, 0.0026], ["Si", 0.7354, 0.009, 0.9934], ["Si", 0.475, 0.772, 0.0033], ["Si", 0.7687, 0.4654, 0.9948], ["O", 0.1226, 0.0482, 0.8765], ["O", 0.9191, 0.3534, 0.7038], ["Al", 0.4186, 0.6067, 0.7066], ["O", 0.6556, 0.6795, 0.8902], ["O", 0.6542, 0.4184, 0.7019], ["O", 0.7818, 0.61, 0.5276], ["O", 0.6952, 0.0184, 0.6406], ["O", 0.8406, 0.4865, 0.602], ["Al", 0.7046, 0.8822, 0.7862], ["O", 0.3406, 0.5569, 0.588], ["O", 0.9245, 0.0757, 0.7567], ["Al", 0.7695, 0.305, 0.6943], ["O", 0.4914, 0.2917, 0.8787], ["Al", 0.095, 0.8939, 0.5069], ["O", 0.2747, 0.5933, 0.5136], ["Al", 0.3844, 0.6668, 0.5482], ["Al", 0.1551, 0.1371, 0.9235], ["O", 0.771, 0.2649, 0.6392], ["Al", 0.5219, 0.3609, 0.8302], ["O", 0.5843, 0.4405, 0.6039], ["O", 0.8207, 0.329, 0.7886], ["O", 0.9975, 0.8129, 0.8579], ["O", 0.4865, 0.2054, 0.6573], ["Er", 0.9365, 0.6864, 0.7306], ["O", 0.7597, 0.5889, 0.7615], ["O", 0.5422, 0.7127, 0.9638], ["Al", 0.5858, 0.5958, 0.9313], ["Er", 0.2315, 0.3979, 0.5437], ["Er", 0.0185, 0.976, 0.8118], ["O", 0.0744, 0.5695, 0.6941], ["Al", 0.2307, 0.7683, 0.7592], ["O", 0.1876, 0.6221, 0.8831], ["Er", 0.587, 0.8807, 0.5691], ["Er", 0.2026, 0.6208, 0.6459], ["O", 0.0252, 0.0124, 0.4763], ["O", 0.5354, 0.6935, 0.5321], ["O", 0.7749, 0.9684, 0.9464], ["Er", 0.0133, 0.3212, 0.7734], ["O", 0.9643, 0.8528, 0.6861], ["Al", 0.0589, 0.4086, 0.6836], ["Al", 0.9916, 0.4383, 0.5854], ["O", 0.0766, 0.8166, 0.7684], ["O", 0.8672, 0.8737, 0.4358], ["O", 0.5259, 0.0828, 0.4624], ["O", 0.876, 0.5145, 0.8538], ["O", 0.2909, 0.435, 0.9608], ["O", 0.2694, 0.2427, 0.9092], ["O", 0.9196, 0.7252, 0.598], ["O", 0.6749, 0.1801, 0.7145], ["Al", 0.7944, 0.6419, 0.6218], ["O", 0.3668, 0.1384, 0.735], ["O", 0.0664, 0.5589, 0.4599], ["O", 0.6322, 0.7773, 0.8188], ["O", 0.1945, 0.8252, 0.6308], ["O", 0.7501, 0.2691, 0.5556], ["O", 0.6939, 0.4975, 0.9523], ["O", 0.3592, 0.3958, 0.8198], ["Al", 0.3879, 0.3582, 0.9236], ["O", 0.3724, 0.8722, 0.9859], ["O", 0.6784, 0.7541, 0.615], ["O", 0.3737, 0.8206, 0.5673], ["O", 0.6024, 0.9752, 0.8827], ["Al", 0.6007, 0.6334, 0.8405], ["Er", 0.9999, 0.9065, 0.6203], ["O", 0.6338, 0.4826, 0.8256], ["O", 0.6989, 0.9853, 0.5296], ["O", 0.6787, 0.7091, 0.4565], ["O", 0.0947, 0.4346, 0.6282], ["Er", 0.4901, 0.315, 0.7256], ["O", 0.4929, 0.2786, 0.9568], ["O", 0.9963, 0.7895, 0.9512], ["O", 0.4973, 0.0837, 0.5721], ["O", 0.7953, 0.6354, 0.6776], ["Er", 0.6182, 0.1571, 0.9085], ["Er", 0.1408, 0.8431, 0.9068], ["Er", 0.3125, 0.9304, 0.6853], ["Er", 0.6777, 0.8338, 0.6801], ["O", 0.8915, 0.387, 0.4381], ["O", 0.4309, 0.5105, 0.7503], ["Al", 0.9822, 0.0042, 0.7097], ["Er", 0.7694, 0.8594, 0.8868], ["O", 0.3773, 0.0569, 0.825], ["Er", 0.4628, 0.888, 0.8482], ["O", 0.5534, 0.4969, 0.4762], ["O", 0.3384, 0.891, 0.7614], ["O", 0.9398, 0.0768, 0.6629], ["O", 0.2945, 0.7177, 0.7059], ["Al", 0.2038, 0.1622, 0.7329], ["O", 0.5118, 0.9561, 0.6878], ["O", 0.9009, 0.055, 0.5837], ["O", 0.8745, 0.3679, 0.9744], ["O", 0.3778, 0.5016, 0.6662], ["O", 0.0641, 0.3201, 0.8428], ["O", 0.0359, 0.3138, 0.5527], ["O", 0.5625, 0.6723, 0.7012], ["Al", 0.6432, 0.6189, 0.5007], ["O", 0.1969, 0.793, 0.4754], ["O", 0.5841, 0.9935, 0.7797], ["O", 0.3564, 0.3102, 0.5915], ["Al", 0.3563, 0.543, 0.7982], ["Er", 0.9144, 0.339, 0.885], ["O", 0.1397, 0.9454, 0.556], ["Al", 0.5911, 0.0939, 0.6752], ["O", 0.5573, 0.2621, 0.7882], ["Al", 0.8231, 0.1128, 0.6282], ["O", 0.2683, 0.3061, 0.4839], ["O", 0.7669, 0.2137, 0.8686], ["Al", 0.808, 0.4873, 0.8021], ["O", 0.028, 0.2209, 0.9448], ["Al", 0.6855, 0.5714, 0.7139], ["Al", 0.1256, 0.6431, 0.5015], ["O", 0.6313, 0.1214, 0.9828], ["Al", 0.9179, 0.6645, 0.546], ["O", 0.4344, 0.6414, 0.836], ["Al", 0.2647, 0.9153, 0.5893], ["O", 0.1479, 0.0312, 0.7068], ["O", 0.0482, 0.5559, 0.5492], ["O", 0.9778, 0.5253, 0.7792], ["O", 0.1482, 0.1556, 0.7847], ["O", 0.7734, 0.2058, 0.4737], ["Al", 0.4247, 0.0295, 0.7727], ["O", 0.229, 0.6345, 0.7896], ["O", 0.3808, 0.8937, 0.4365], ["Er", 0.0503, 0.6218, 0.8352], ["O", 0.3064, 0.0392, 0.6224], ["Er", 0.9088, 0.1706, 0.53], ["Er", 0.6094, 0.1498, 0.5198], ["Er", 0.7322, 0.1529, 0.7932], ["Al", 0.431, 0.4442, 0.616], ["O", 0.3414, 0.803, 0.893], ["O", 0.8088, 0.9593, 0.8222], ["Al", 0.3454, 0.6405, 0.8864], ["O", 0.1997, 0.0134, 0.9564], ["O", 0.4482, 0.5269, 0.9095], ["O", 0.0082, 0.7599, 0.514], ["O", 0.1361, 0.6189, 0.9826], ["Er", 0.2561, 0.2185, 0.8404], ["Al", 0.7222, 0.3674, 0.5981], ["O", 0.1564, 0.3089, 0.7147], ["O", 0.773, 0.8351, 0.7402], ["Al", 0.4093, 0.1621, 0.6097]]}, "structure_after_r2scan": {"lattice_angstrom": [[10.88, 0.0, 0.0], [0.0, 10.88, 0.0], [0.0, 0.0, 31.707]], "sites_fractional": [["Si", 0.9678, 0.9742, 0.4311], ["Si", 0.3004, 0.3169, 0.4374], ["Si", 0.9829, 0.4844, 0.4262], ["Si", 0.2652, 0.7922, 0.4324], ["Si", 0.4731, 0.9986, 0.428], ["Si", 0.7843, 0.2677, 0.4331], ["Si", 0.4772, 0.4651, 0.4343], ["Si", 0.7554, 0.7715, 0.4258], ["Si", 0.1361, 0.3764, 0.3873], ["Si", 0.3623, 0.1446, 0.3876], ["Si", 0.1202, 0.8812, 0.3865], ["Si", 0.375, 0.627, 0.3943], ["Si", 0.6255, 0.3694, 0.3903], ["Si", 0.8795, 0.1273, 0.3871], ["Si", 0.6179, 0.8873, 0.3842], ["Si", 0.8705, 0.627, 0.3842], ["Si", 0.0076, 0.2503, 0.3448], ["Si", 0.248, 0.0069, 0.3448], ["Si", 0.0013, 0.7497, 0.3434], ["Si", 0.2545, 0.5072, 0.3452], ["Si", 0.5021, 0.2501, 0.3443], ["Si", 0.7516, 0.005, 0.3434], ["Si", 0.4972, 0.7484, 0.3459], ["Si", 0.7453, 0.4967, 0.3446], ["Si", 0.125, 0.125, 0.3002], ["Si", 0.375, 0.375, 0.3002], ["Si", 0.125, 0.625, 0.3002], ["Si", 0.375, 0.875, 0.3002], ["Si", 0.625, 0.125, 0.3002], ["Si", 0.875, 0.375, 0.3002], ["Si", 0.625, 0.625, 0.3002], ["Si", 0.875, 0.875, 0.3002], ["Si", 0.0, 0.0, 0.2573], ["Si", 0.25, 0.25, 0.2573], ["Si", 0.0, 0.5, 0.2573], ["Si", 0.25, 0.75, 0.2573], ["Si", 0.5, 0.0, 0.2573], ["Si", 0.75, 0.25, 0.2573], ["Si", 0.5, 0.5, 0.2573], ["Si", 0.75, 0.75, 0.2573], ["Si", 0.125, 0.375, 0.2145], ["Si", 0.375, 0.125, 0.2145], ["Si", 0.125, 0.875, 0.2145], ["Si", 0.375, 0.625, 0.2145], ["Si", 0.625, 0.375, 0.2145], ["Si", 0.875, 0.125, 0.2145], ["Si", 0.625, 0.875, 0.2145], ["Si", 0.875, 0.625, 0.2145], ["Si", 0.0, 0.25, 0.1716], ["Si", 0.25, 0.0, 0.1716], ["Si", 0.0, 0.75, 0.1716], ["Si", 0.25, 0.5, 0.1716], ["Si", 0.5, 0.25, 0.1716], ["Si", 0.75, 0.0, 0.1716], ["Si", 0.5, 0.75, 0.1716], ["Si", 0.75, 0.5, 0.1716], ["Si", 0.125, 0.125, 0.1287], ["Si", 0.375, 0.375, 0.1287], ["Si", 0.125, 0.625, 0.1287], ["Si", 0.375, 0.875, 0.1287], ["Si", 0.625, 0.125, 0.1287], ["Si", 0.875, 0.375, 0.1287], ["Si", 0.625, 0.625, 0.1287], ["Si", 0.875, 0.875, 0.1287], ["Si", 0.0011, 0.9981, 0.084], ["Si", 0.2487, 0.2491, 0.0845], ["Si", 0.9965, 0.5, 0.0845], ["Si", 0.2527, 0.7452, 0.0876], ["Si", 0.5006, 0.0004, 0.0864], ["Si", 0.7581, 0.2415, 0.0857], ["Si", 0.5034, 0.4968, 0.0855], ["Si", 0.7529, 0.7468, 0.0834], ["Si", 0.1179, 0.3703, 0.0419], ["Si", 0.3731, 0.1204, 0.0419], ["Si", 0.1265, 0.8648, 0.0445], ["Si", 0.3715, 0.6173, 0.044], ["Si", 0.6331, 0.3675, 0.0446], ["Si", 0.8768, 0.1173, 0.0374], ["Si", 0.6246, 0.8763, 0.0432], ["Si", 0.8751, 0.6208, 0.0367], ["Si", 0.9793, 0.2674, 0.9947], ["Si", 0.2663, 0.97, 0.0018], ["Si", 0.0343, 0.7229, 0.9974], ["Si", 0.2321, 0.5054, 0.0006], ["Si", 0.5273, 0.2235, 0.004], ["Si", 0.7319, 0.0052, 0.9948], ["Si", 0.4744, 0.7694, 0.0058], ["Si", 0.766, 0.4665, 0.9966], ["O", 0.1148, 0.0464, 0.8783], ["O", 0.9004, 0.3443, 0.7063], ["Al", 0.4009, 0.5923, 0.7084], ["O", 0.6453, 0.6792, 0.8911], ["O", 0.638, 0.4063, 0.7041], ["O", 0.7683, 0.6011, 0.5326], ["O", 0.679, 0.0031, 0.6427], ["O", 0.8259, 0.4729, 0.605], ["Al", 0.6872, 0.8754, 0.786], ["O", 0.3258, 0.5456, 0.5906], ["O", 0.9054, 0.0606, 0.7555], ["Al", 0.7532, 0.2952, 0.6938], ["O", 0.4935, 0.2913, 0.881], ["Al", 0.0837, 0.8866, 0.5094], ["O", 0.2623, 0.5834, 0.5165], ["Al", 0.3715, 0.6551, 0.5509], ["Al", 0.1517, 0.1342, 0.9248], ["O", 0.7543, 0.2496, 0.6402], ["Al", 0.5136, 0.3529, 0.8308], ["O", 0.5692, 0.4254, 0.6066], ["O", 0.81, 0.3166, 0.7932], ["O", 0.9759, 0.8175, 0.8602], ["O", 0.4696, 0.1942, 0.6596], ["Er", 0.9191, 0.6759, 0.7305], ["O", 0.7465, 0.5792, 0.7629], ["O", 0.5427, 0.7087, 0.9669], ["Al", 0.5787, 0.5942, 0.9324], ["Er", 0.2172, 0.3919, 0.5454], ["Er", 0.9974, 0.9703, 0.8115], ["O", 0.0579, 0.5618, 0.6966], ["Al", 0.212, 0.7553, 0.7603], ["O", 0.1724, 0.6344, 0.8821], ["Er", 0.5676, 0.8653, 0.5716], ["Er", 0.1866, 0.6083, 0.6483], ["O", 0.017, 0.0083, 0.4796], ["O", 0.5227, 0.6844, 0.5353], ["O", 0.7685, 0.9572, 0.9484], ["Er", 0.0007, 0.32, 0.7773], ["O", 0.9594, 0.8388, 0.688], ["Al", 0.0409, 0.4007, 0.6866], ["Al", 0.9787, 0.4293, 0.5879], ["O", 0.0568, 0.7982, 0.7741], ["O", 0.8625, 0.8696, 0.44], ["O", 0.5168, 0.0818, 0.4654], ["O", 0.8694, 0.5148, 0.8549], ["O", 0.2852, 0.4279, 0.9623], ["O", 0.2664, 0.238, 0.9088], ["O", 0.9024, 0.716, 0.6009], ["O", 0.6608, 0.1676, 0.7156], ["Al", 0.7756, 0.6303, 0.6225], ["O", 0.3484, 0.1353, 0.7386], ["O", 0.0543, 0.548, 0.464], ["O", 0.6184, 0.7762, 0.8214], ["O", 0.1786, 0.8122, 0.6335], ["O", 0.7407, 0.2518, 0.558], ["O", 0.6896, 0.4984, 0.9545], ["O", 0.3483, 0.385, 0.8233], ["Al", 0.3837, 0.3544, 0.9238], ["O", 0.372, 0.8696, 0.9888], ["O", 0.6574, 0.7413, 0.6174], ["O", 0.3595, 0.8077, 0.571], ["O", 0.5965, 0.9792, 0.8848], ["Al", 0.5877, 0.6296, 0.8417], ["Er", 0.9845, 0.8932, 0.6212], ["O", 0.6236, 0.4781, 0.8275], ["O", 0.6802, 0.9618, 0.5319], ["O", 0.6766, 0.7061, 0.4607], ["O", 0.0786, 0.4269, 0.6316], ["Er", 0.4741, 0.3039, 0.7264], ["O", 0.4887, 0.2776, 0.9586], ["O", 0.0068, 0.7924, 0.9539], ["O", 0.4864, 0.0735, 0.5744], ["O", 0.7774, 0.6259, 0.6789], ["Er", 0.617, 0.1602, 0.911], ["Er", 0.1315, 0.8448, 0.9053], ["Er", 0.2919, 0.9176, 0.6867], ["Er", 0.6528, 0.8195, 0.6813], ["O", 0.8837, 0.3803, 0.4418], ["O", 0.4132, 0.4937, 0.7517], ["Al", 0.968, 0.9925, 0.7091], ["Er", 0.7573, 0.8608, 0.8864], ["O", 0.3612, 0.0474, 0.8263], ["Er", 0.4583, 0.8919, 0.8514], ["O", 0.5447, 0.4933, 0.4788], ["O", 0.3135, 0.8839, 0.7606], ["O", 0.9228, 0.0595, 0.662], ["O", 0.2775, 0.7045, 0.7074], ["Al", 0.1847, 0.1545, 0.7354], ["O", 0.4915, 0.944, 0.6899], ["O", 0.8877, 0.0424, 0.5835], ["O", 0.875, 0.3704, 0.978], ["O", 0.3603, 0.4879, 0.668], ["O", 0.0572, 0.3147, 0.8447], ["O", 0.0255, 0.3053, 0.5555], ["O", 0.5446, 0.6596, 0.7045], ["Al", 0.6332, 0.6142, 0.5035], ["O", 0.1874, 0.7862, 0.4778], ["O", 0.5645, 0.9855, 0.7805], ["O", 0.3379, 0.2991, 0.5935], ["Al", 0.3422, 0.5306, 0.8], ["Er", 0.9147, 0.3467, 0.889], ["O", 0.1252, 0.9343, 0.5594], ["Al", 0.5734, 0.0802, 0.6761], ["O", 0.548, 0.2567, 0.7879], ["Al", 0.8056, 0.0973, 0.6275], ["O", 0.2592, 0.3039, 0.4862], ["O", 0.7736, 0.2214, 0.8814], ["Al", 0.7959, 0.4791, 0.8043], ["O", 0.0306, 0.2223, 0.9483], ["Al", 0.67, 0.5598, 0.7155], ["Al", 0.1159, 0.6371, 0.5033], ["O", 0.6303, 0.1205, 0.9846], ["Al", 0.9069, 0.6568, 0.5486], ["O", 0.4216, 0.6333, 0.8365], ["Al", 0.2496, 0.9028, 0.5922], ["O", 0.1328, 0.0232, 0.7086], ["O", 0.0365, 0.5483, 0.5531], ["O", 0.9644, 0.5188, 0.7808], ["O", 0.1255, 0.1446, 0.787], ["O", 0.769, 0.1951, 0.477], ["Al", 0.4037, 0.0184, 0.7734], ["O", 0.2151, 0.6228, 0.7914], ["O", 0.3752, 0.8906, 0.4418], ["Er", 0.0345, 0.631, 0.8337], ["O", 0.2938, 0.0258, 0.6252], ["Er", 0.9028, 0.1641, 0.532], ["Er", 0.6049, 0.1293, 0.5228], ["Er", 0.7187, 0.1424, 0.7845], ["Al", 0.4146, 0.4312, 0.6176], ["O", 0.3354, 0.8038, 0.8942], ["O", 0.7907, 0.9592, 0.821], ["Al", 0.333, 0.642, 0.8865], ["O", 0.1995, 0.0111, 0.9576], ["O", 0.4368, 0.5292, 0.9115], ["O", 0.9988, 0.7516, 0.5171], ["O", 0.1362, 0.6151, 0.986], ["Er", 0.2381, 0.2083, 0.841], ["Al", 0.7078, 0.3542, 0.599], ["O", 0.1365, 0.3031, 0.7192], ["O", 0.7532, 0.8254, 0.7398], ["Al", 0.3937, 0.1508, 0.6111]]}, "definitions": "The barrier for holes is the channel's valence edge less the insulator's, and that for electrons is the insulator's conduction edge less the channel's. By our own rule, the glass's valence edge passes over one filled level for every 20 anions, which in oxides usually puts it 0.2 to 0.7 eV under the highest, and with nitrogen can put it further. Its conduction edge passes over up to as many empty levels that are spread over fewer than ten atoms.", "run_times": ["r²SCAN and HSE06 on the channel's crystal in our DFT code (8 atoms): 26 s on 16 vCPUs (Intel Xeon).", "melt, quench and vibrations of the glass with PET-MAD, 6 runs (110 atoms): 2,093 to 2,158 s each on 4 vCPUs (AMD EPYC).", "r²SCAN relaxation of the glass in our DFT code, 6 runs (110 atoms): 193 to 524 s each on 16 vCPUs (AMD EPYC, Intel Xeon).", "levels of the glass in our DFT code, once with HSE06 and twice with dielectric-dependent PBE0, 6 runs (110 atoms): 209 to 415 s each on 16 vCPUs (AMD EPYC, Intel Xeon).", "melt and quench of the insulator on the channel with PET-MAD, 10 runs (229 atoms): 560 to 1,399 s each on 16 vCPUs (AMD EPYC, Intel Xeon).", "r²SCAN relaxation of the stack in our DFT code, 10 runs (229 atoms): 101 to 388 s each on 16 vCPUs (AMD EPYC, Intel Xeon)."]}